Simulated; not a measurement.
{"formula": "PdBiAs2", "space_group": "C2/m", "property": "electric field gradients and quadrupole couplings", "method": {"name": "r²SCAN", "program": "dft", "known_error": "In our tests on 74 crystals, 83 quadrupole couplings of various elements lay typically 10% from the measured ones, and within 25% four times in five, though small ones can be far off."}, "notes": ["The gradients are for atoms at rest. Vzz is the tensor's principal value of largest size. A coupling is the size of eQVzz/h, for the isotope's tabulated quadrupole moment Q (Stone, IAEA, INDC(NDS)-0833, 2021, and for Bi arXiv:2503.19488). The gradients are calculated with harder PAW data than usual, which can change the gradients at elements other than Bi by about a tenth.", "Spin–orbit coupling is left out, which can move the gradients at and beside Bi. In our tests it moved some heavy elements' by next to nothing, and Bi's in Bi₂Se₃ by over half."], "caution": "Some of these results are doubtful; see the notes after them.", "values": {"sites": {"Pd": {"Vzz_1e21_V_per_m2": null}, "Bi": {"Vzz_1e21_V_per_m2": 49.9, "asymmetry": 0.6, "Vzz_axis": "towards a neighbouring As", "isotope": "209Bi", "quadrupole_coupling_size_MHz": 510, "highest_NQR_line_MHz": 82.4}, "As": {"Vzz_1e21_V_per_m2": -11.9, "asymmetry": 0.47, "isotope": "75As", "quadrupole_coupling_size_MHz": 89.8, "highest_NQR_line_MHz": 46.5}}}, "structure": {"cell": {"a": 11.489, "b": 3.66, "c": 4.458, "beta": 108.71}, "sites": [["Pd", "2a", 0, 0, 0], ["Bi", "2d", 0, 0.5, 0.5], ["As", "4i", 0.2286, 0, 0.1606]], "relaxed_in": "r²SCAN", "starting_structure": "a calculated one from the Alexandria database"}, "ground_state": {"method": "r²SCAN", "program": "dft", "energy_above_hull_meV_per_atom": 102, "magnetic_order": "none"}, "notes_on_the_results": {"notes": ["In 10²¹ V/m², Vzz comes out as −7.23 (asymmetry 0.01) at Pd. That isn't given as a value, since it's what is left of large parts that cancel, on which our codes have disagreed.", "By Löwdin's projections, Bi's p orbital along the axis of Vzz holds 0.79 electrons, and the two across it 1.06 each on average. These counts move charge from anions to cations, so they compare only between sites with like neighbours, and to about 0.03 electron. In our tests such counts followed large changes of a gradient, but not always those of about 10%.", "At As, a coarser mesh of k-points may change the gradient by up to a quarter, or by 0.04 × 10²¹ V/m² where it is small."]}, "run_times": {"this_property": ["r²SCAN single point with electric field gradients, 2 runs (4 atoms, 800 eV cutoff): 44 s (4,900 k-points) and 2.5 min (13,000 k-points) on 16 vCPUs.", "r²SCAN single point (4 atoms, 2,700 k-points): 17 s on 16 vCPUs (AMD EPYC).", "Together these used 56 vCPU-minutes."]}}